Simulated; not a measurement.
{"formula": "LaCuGa3", "space_group": "I4mm", "property": "surface energy and work function", "of": {"face": "(1 0 1)", "terminations": ["half a plane of La, with Ga at 0.99 Å and Cu at 1.44 Å beneath it as cut", "half a plane of La, with Ga at 0.99 Å and Ga at 1.60 Å beneath it as cut"]}, "method": {"name": "r²SCAN on a slab", "program": "dft", "known_error": "In our r²SCAN tests, work functions were 0.2 eV too low on average and up to 0.7 (37 faces of 16 crystals), and five elements' mean surface energies within 21% of measurement; compounds' are untested."}, "notes": ["The surface stress is rough: in our test on one face of a metal, it went from 0.8 to 1.9 N/m with the mesh and the thickness.", "The cut leaves half of one plane on each side, and a face that ends in a whole plane can have very different values.", "The cut breaks 24.9 La–Ga (3.19 to 3.37 Å), 12.5 Ga–Ga (2.67 to 3.02 Å), 8.3 La–Cu (3.34 Å) and 4.2 Cu–Ga (2.45 Å) bonds per nm², for the two new faces together.", "The slab's two sides differ, so its energy and stress are their means, and any pair of numbers is in the order of the terminations.", "The slab is bare and stoichiometric. A learned potential (PET-OMat) chose its cut and starting positions, from which r²SCAN relaxed it, with its middle held. A reconstruction may have been missed, and no other thickness was tried."], "caution": "The crystal's structure or ground state is in some doubt; see the notes after the results.", "values": {"mean_surface_energy_J_per_m2": 1.31, "work_function_eV": [3.06, 3.13], "mean_tensile_surface_stress_averaged_over_directions_N_per_m": 1.2, "outer_atoms_move_out_from_slab_middle_A": [{"La": -0.2}, {"La": -0.26}]}, "structure": {"cell": {"a": 4.275, "c": 10.422}, "sites": [["La", "2a", 0, 0, 0], ["Cu", "2a", 0, 0, 0.3644], ["Ga", "2a", 0, 0, 0.5962], ["Ga", "4b", 0, 0.5, 0.2494]], "relaxed_in": "r²SCAN", "starting_structure": "a measured one from the Crystallography Open Database", "slab": {"atoms": 40, "thickness_A": 15.8, "surface_cell": {"a": 4.28, "b": 11.26, "gamma": 90.0}}}, "ground_state": {"method": "r²SCAN", "program": "dft", "energy_above_hull_meV_per_atom": 0, "magnetic_order": "none"}, "notes_on_the_results": {"notes": ["Another cut of this face gives 1.31 J/m², as the mean of its two sides.", "The remaining notes are on the crystal's structure and ground state.", "Learned potentials relaxed some other structures of this formula and put them higher, and DFT didn't calculate them, so one may still be lower."]}, "run_times": {"this_property": ["The learned potential PET-OMat, first guess at the structure, which DFT may not use (5 atoms): 11 s on 4 vCPUs (AMD EPYC).", "The learned potential PET-OMat, screening and relaxations of candidate slabs, 3 runs (at most 112 atoms): from 32 s (1 face) to 1.9 min (12 faces) on 16 vCPUs, summing to 3.1 min.", "r²SCAN relaxation in a fixed cell, 4 runs (cell with vacuum, 5 steps): from 16 s (15 atoms, 81 k-points) to 2.2 min (40 atoms, 36 k-points) on 16 vCPUs (AMD EPYC), summing to 4.8 min.", "r²SCAN single point, 4 runs: from 42 s (10 atoms, 1,105 k-points) to 1.9 min (40 atoms, 65 k-points, cell with vacuum) on 16 vCPUs (AMD EPYC), summing to 5.0 min.", "r²SCAN single point, 4 runs: from 14 s (5 atoms, 13×13×13 k-mesh) to 62 s (5 atoms, 2,025 k-points) on 4 vCPUs (AMD EPYC), summing to 2.5 min.", "Together these used 3.6 vCPU-hours.", "These runs were for 4 cuts of its faces together."]}}